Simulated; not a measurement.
{"formula": "LaCu2Sn", "space_group": "P6_3/mmc", "property": "Bader charges", "method": {"name": "r²SCAN, with Bader's analysis of the density", "program": "our DFT code", "known_error": "In our tests on over 100 crystals, our DFT code's and VASP's mean charges of an element differed by 0.01 e in the median, and by about 0.3 e at most, in perchlorates, where our DFT code's match a calculation with all the electrons."}, "notes": ["A Bader charge is not an oxidation state: in a salt it's usually smaller, and in an alloy it also counts how the atoms share the space.", "Our own script averages the atoms' charges, and gives any maximum of the density on a bond between two like atoms of a non-metal or metalloid to those atoms.", "Electrons between the atoms, as in an electride, count as an atom's unless the density has a maximum there.", "The values leave out spin–orbit coupling."], "values": {"mean_charges_e": {"La": 1.47, "Cu": -0.5, "Sn": -0.47}, "mean_basin_volumes_Å3": {"La": 22.1, "Cu": 17.5, "Sn": 26.2}}, "structure": {"cell": {"a": 4.494, "c": 9.525}, "sites": [["La", "2c", "1/3", "2/3", 0.25], ["Cu", "4f", "1/3", "2/3", 0.5823], ["Sn", "2a", 0, 0, 0]], "relaxed_in": "r²SCAN", "starting_structure": "a calculated one from the Alexandria database"}, "ground_state": {"method": "r²SCAN", "program": "our DFT code", "energy_above_hull_meV_per_atom": 107, "magnetic_order": "none"}, "run_times": {"this_property": ["Our DFT code, r²SCAN single point with Bader charges (8 atoms, 726 k-points): 42 s on 4 vCPUs (Intel Xeon)."]}}